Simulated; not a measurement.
{"material": "amorphous Sc₀.₉Ca₀.₁O₁.₄₅ on GaN", "family": "amorphous insulators on GaN and silicon carbide", "design": {"channel": "GaN", "host": "Sc", "guest": "Ca", "share": 0.1, "nitrogen": 0}, "what": "one periodic stack of amorphous Sc₀.₉Ca₀.₁O₁.₄₅ and GaN(0001), with two interfaces", "formula": "Ca5Ga120Sc42H18N120O77", "method": "Quenched from the melt with the learned potential PET-MAD, and partly relaxed in r²SCAN with the channel's inner planes held. The barriers use this stack's line-up, HSE06 edges for the channel, and dielectric-dependent PBE0 edges for the vibrating glass. The channel is two mirrored halves, whose backs are capped with hydrogen and face each other across a gap.", "check_against_measurements": {"summary": "Barriers for holes were compared with 18 photoemission values from three groups, mostly of simple oxides on GaN. A change of insulator within one group's values was 0.63 eV off, against 1.03 eV for predicting no change, but among the metal oxides alone it was hardly better than predicting no change. Barriers for electrons failed the same check (1.6 eV off, no better than no change), and oxynitrides, the interface's own dipole and the other properties are unchecked.", "properties": {"barrier for holes": {"bar": "missed, with an error in a change of 0.63 eV, where 0.5 was allowed and predicting no change gives 1.03", "least_change_taken_as_resolved": "0.65 eV"}}, "failed": {"barrier for electrons": "an error in a change of 1.63 eV, against a bar of 0.50 and 1.60 for predicting no change"}}, "known_limit": "Against 12 measured cases on GaN and SiC, ten of this method's conduction edges were within about 0.8 eV, as often high as low. MgO's was about 3 eV too low, and that of an oxide of Al and Ti 1.5 eV too high. So a change in the barrier for electrons between insulators was no better than predicting none.", "caveats": ["By our own rule, a cell is partly crystallised if its cations' strongest Bragg peak is over half a perfect crystal's. Glassy ones have 0.15 to 0.4 of it, and some lie between.", "The hybrid's gaps of these glasses can miss those of real films by about 2 eV either way. Silica's is 9.9 eV against a measured 8.9 (Afanas'ev and Stesmans, 2000), and MgO's barriers on GaN are 2.3 eV for holes and 0.1 for electrons, against a measured 1.2 and 2.8 (Supardan and colleagues, 2019)."], "quench_ps": 13.8, "partly_crystallised": false, "strongest_bragg_peak_of_the_cations": 0.447, "barriers_ev": {"electrons": 2.516, "holes": 0.401}, "r2scan_gap_at_one_k_point_ev": 1.912, "largest_force_left_ev_angstrom": 0.059, "structure_from_learned_potential": {"lattice_angstrom": [[9.567, 5.524, 0.0], [-9.567, 5.524, 0.0], [0.0, 0.0, 47.062]], "sites_fractional": [["Ga", 0.0007, 0.5028, 0.5977], ["Ga", 0.1669, 0.836, 0.5953], ["Ga", 0.9978, 0.0031, 0.5957], ["Ga", 0.1655, 0.3364, 0.5973], ["Ga", 0.3334, 0.668, 0.596], ["Ga", 0.3333, 0.1695, 0.5949], ["Ga", 0.4998, 0.5027, 0.5959], ["Ga", 0.6668, 0.835, 0.5966], ["Ga", 0.5, 0.0025, 0.5948], ["Ga", 0.6689, 0.3359, 0.5954], ["Ga", 0.8341, 0.6707, 0.5961], ["Ga", 0.8331, 0.1703, 0.5983], ["N", 0.1665, 0.668, 0.5829], ["N", 0.3323, 0.0024, 0.5817], ["N", 0.1657, 0.1702, 0.5828], ["N", 0.3324, 0.5011, 0.5828], ["N", 0.5001, 0.8343, 0.5827], ["N", 0.5015, 0.3363, 0.5825], ["N", 0.6668, 0.6681, 0.5824], ["N", 0.8314, 0.0035, 0.5831], ["N", 0.6683, 0.1691, 0.5826], ["N", 0.8356, 0.5037, 0.583], ["N", 0.9999, 0.8367, 0.5825], ["N", 1.0, 0.3367, 0.5834], ["Ga", 0.1664, 0.6663, 0.5412], ["Ga", 0.3331, 0.0002, 0.5405], ["Ga", 0.1664, 0.1674, 0.5411], ["Ga", 0.3329, 0.4998, 0.5411], ["Ga", 0.5002, 0.8332, 0.541], ["Ga", 0.5004, 0.3339, 0.5409], ["Ga", 0.6668, 0.6669, 0.541], ["Ga", 0.8328, 0.0007, 0.5414], ["Ga", 0.6676, 0.167, 0.5411], ["Ga", 0.8342, 0.5007, 0.5412], ["Ga", 0.9999, 0.8337, 0.5409], ["Ga", 0.9999, 0.3337, 0.5417], ["N", 0.0, 0.5, 0.5274], ["N", 0.1667, 0.8333, 0.5274], ["N", 0.0, 0.0, 0.5274], ["N", 0.1667, 0.3333, 0.5274], ["N", 0.3333, 0.6667, 0.5274], ["N", 0.3333, 0.1667, 0.5274], ["N", 0.5, 0.5, 0.5274], ["N", 0.6667, 0.8333, 0.5274], ["N", 0.5, 0.0, 0.5274], ["N", 0.6667, 0.3333, 0.5274], ["N", 0.8333, 0.6667, 0.5274], ["N", 0.8333, 0.1667, 0.5274], ["Ga", 0.0, 0.5, 0.4858], ["Ga", 0.1667, 0.8333, 0.4858], ["Ga", 0.0, 0.0, 0.4858], ["Ga", 0.1667, 0.3333, 0.4858], ["Ga", 0.3333, 0.6667, 0.4858], ["Ga", 0.3333, 0.1667, 0.4858], ["Ga", 0.5, 0.5, 0.4858], ["Ga", 0.6667, 0.8333, 0.4858], ["Ga", 0.5, 0.0, 0.4858], ["Ga", 0.6667, 0.3333, 0.4858], ["Ga", 0.8333, 0.6667, 0.4858], ["Ga", 0.8333, 0.1667, 0.4858], ["N", 0.1667, 0.6667, 0.4722], ["N", 0.3333, 1.0, 0.4722], ["N", 0.1667, 0.1667, 0.4722], ["N", 0.3333, 0.5, 0.4722], ["N", 0.5, 0.8333, 0.4722], ["N", 0.5, 0.3333, 0.4722], ["N", 0.6667, 0.6667, 0.4722], ["N", 0.8333, 1.0, 0.4722], ["N", 0.6667, 0.1667, 0.4722], ["N", 0.8333, 0.5, 0.4722], ["N", 0.0, 0.8333, 0.4722], ["N", 1.0, 0.3333, 0.4722], ["Ga", 0.1667, 0.6667, 0.4306], ["Ga", 0.3333, 1.0, 0.4306], ["Ga", 0.1667, 0.1667, 0.4306], ["Ga", 0.3333, 0.5, 0.4306], ["Ga", 0.5, 0.8333, 0.4306], ["Ga", 0.5, 0.3333, 0.4306], ["Ga", 0.6667, 0.6667, 0.4306], ["Ga", 0.8333, 1.0, 0.4306], ["Ga", 0.6667, 0.1667, 0.4306], ["Ga", 0.8333, 0.5, 0.4306], ["Ga", 0.0, 0.8333, 0.4306], ["Ga", 1.0, 0.3333, 0.4306], ["N", 0.0, 0.5, 0.417], ["N", 0.1667, 0.8333, 0.417], ["N", 0.0, 0.0, 0.417], ["N", 0.1667, 0.3333, 0.417], ["N", 0.3333, 0.6667, 0.417], ["N", 0.3333, 0.1667, 0.417], ["N", 0.5, 0.5, 0.417], ["N", 0.6667, 0.8333, 0.417], ["N", 0.5, 0.0, 0.417], ["N", 0.6667, 0.3333, 0.417], ["N", 0.8333, 0.6667, 0.417], ["N", 0.8333, 0.1667, 0.417], ["Ga", 0.0, 0.5, 0.3754], ["Ga", 0.1667, 0.8333, 0.3754], ["Ga", 0.0, 0.0, 0.3754], ["Ga", 0.1667, 0.3333, 0.3754], ["Ga", 0.3333, 0.6667, 0.3754], ["Ga", 0.3333, 0.1667, 0.3754], ["Ga", 0.5, 0.5, 0.3754], ["Ga", 0.6667, 0.8333, 0.3754], ["Ga", 0.5, 0.0, 0.3754], ["Ga", 0.6667, 0.3333, 0.3754], ["Ga", 0.8333, 0.6667, 0.3754], ["Ga", 0.8333, 0.1667, 0.3754], ["N", 0.1667, 0.6667, 0.3618], ["N", 0.3333, 1.0, 0.3618], ["N", 0.1667, 0.1667, 0.3618], ["N", 0.3333, 0.5, 0.3618], ["N", 0.5, 0.8333, 0.3618], ["N", 0.5, 0.3333, 0.3618], ["N", 0.6667, 0.6667, 0.3618], ["N", 0.8333, 1.0, 0.3618], ["N", 0.6667, 0.1667, 0.3618], ["N", 0.8333, 0.5, 0.3618], ["N", 0.0, 0.8333, 0.3618], ["N", 1.0, 0.3333, 0.3618], ["H", 0.3333, 1.0, 0.3402], ["H", 0.1667, 0.1667, 0.3402], ["H", 0.3333, 0.5, 0.3402], ["H", 0.5, 0.8333, 0.3402], ["H", 0.6667, 0.6667, 0.3402], ["H", 0.6667, 0.1667, 0.3402], ["H", 0.8333, 0.5, 0.3402], ["H", 0.0, 0.8333, 0.3402], ["H", 1.0, 0.3333, 0.3402], ["Ga", 0.0036, 0.5016, 0.0003], ["Ga", 0.168, 0.8335, 0.0001], ["Ga", 0.0012, 0.9995, 0.0003], ["Ga", 0.17, 0.3357, 0.9998], ["Ga", 0.3353, 0.6663, 0.0007], ["Ga", 0.3355, 0.1673, 0.0009], ["Ga", 0.5012, 0.5002, 0.0], ["Ga", 0.6697, 0.8339, 0.0005], ["Ga", 0.5026, 0.0011, 0.0012], ["Ga", 0.6691, 0.3338, 0.0013], ["Ga", 0.8364, 0.6683, 0.9997], ["Ga", 0.835, 0.1662, 0.001], ["N", 0.17, 0.6686, 0.0138], ["N", 0.3342, 0.9997, 0.0138], ["N", 0.1675, 0.1668, 0.0134], ["N", 0.3362, 0.5011, 0.0139], ["N", 0.5022, 0.8334, 0.0137], ["N", 0.5019, 0.3345, 0.0137], ["N", 0.6687, 0.6662, 0.0133], ["N", 0.8356, 0.9994, 0.0141], ["N", 0.6684, 0.1675, 0.0144], ["N", 0.8358, 0.5018, 0.0136], ["N", 0.002, 0.8337, 0.0135], ["N", 0.0025, 0.3343, 0.0132], ["Ga", 0.1672, 0.6671, 0.0553], ["Ga", 0.3333, 0.9998, 0.0553], ["Ga", 0.1666, 0.1667, 0.0551], ["Ga", 0.3338, 0.5001, 0.0553], ["Ga", 0.5004, 0.8332, 0.0553], ["Ga", 0.5003, 0.3337, 0.0554], ["Ga", 0.667, 0.6665, 0.0551], ["Ga", 0.8337, 0.9998, 0.0554], ["Ga", 0.667, 0.1668, 0.0557], ["Ga", 0.8339, 0.5006, 0.0552], ["Ga", 0.0003, 0.8334, 0.0552], ["Ga", 0.0006, 0.3336, 0.055], ["N", 0.0, 0.5, 0.0688], ["N", 0.1667, 0.8333, 0.0688], ["N", 0.0, 0.0, 0.0688], ["N", 0.1667, 0.3333, 0.0688], ["N", 0.3333, 0.6667, 0.0688], ["N", 0.3333, 0.1667, 0.0688], ["N", 0.5, 0.5, 0.0688], ["N", 0.6667, 0.8333, 0.0688], ["N", 0.5, 0.0, 0.0688], ["N", 0.6667, 0.3333, 0.0688], ["N", 0.8333, 0.6667, 0.0688], ["N", 0.8333, 0.1667, 0.0688], ["Ga", 0.0, 0.5, 0.1104], ["Ga", 0.1667, 0.8333, 0.1104], ["Ga", 0.0, 0.0, 0.1104], ["Ga", 0.1667, 0.3333, 0.1104], ["Ga", 0.3333, 0.6667, 0.1104], ["Ga", 0.3333, 0.1667, 0.1104], ["Ga", 0.5, 0.5, 0.1104], ["Ga", 0.6667, 0.8333, 0.1104], ["Ga", 0.5, 0.0, 0.1104], ["Ga", 0.6667, 0.3333, 0.1104], ["Ga", 0.8333, 0.6667, 0.1104], ["Ga", 0.8333, 0.1667, 0.1104], ["N", 0.1667, 0.6667, 0.124], ["N", 0.3333, 1.0, 0.124], ["N", 0.1667, 0.1667, 0.124], ["N", 0.3333, 0.5, 0.124], ["N", 0.5, 0.8333, 0.124], ["N", 0.5, 0.3333, 0.124], ["N", 0.6667, 0.6667, 0.124], ["N", 0.8333, 1.0, 0.124], ["N", 0.6667, 0.1667, 0.124], ["N", 0.8333, 0.5, 0.124], ["N", 0.0, 0.8333, 0.124], ["N", 1.0, 0.3333, 0.124], ["Ga", 0.1667, 0.6667, 0.1656], ["Ga", 0.3333, 1.0, 0.1656], ["Ga", 0.1667, 0.1667, 0.1656], ["Ga", 0.3333, 0.5, 0.1656], ["Ga", 0.5, 0.8333, 0.1656], ["Ga", 0.5, 0.3333, 0.1656], ["Ga", 0.6667, 0.6667, 0.1656], ["Ga", 0.8333, 1.0, 0.1656], ["Ga", 0.6667, 0.1667, 0.1656], ["Ga", 0.8333, 0.5, 0.1656], ["Ga", 0.0, 0.8333, 0.1656], ["Ga", 1.0, 0.3333, 0.1656], ["N", 0.0, 0.5, 0.1792], ["N", 0.1667, 0.8333, 0.1792], ["N", 0.0, 0.0, 0.1792], ["N", 0.1667, 0.3333, 0.1792], ["N", 0.3333, 0.6667, 0.1792], ["N", 0.3333, 0.1667, 0.1792], ["N", 0.5, 0.5, 0.1792], ["N", 0.6667, 0.8333, 0.1792], ["N", 0.5, 0.0, 0.1792], ["N", 0.6667, 0.3333, 0.1792], ["N", 0.8333, 0.6667, 0.1792], ["N", 0.8333, 0.1667, 0.1792], ["Ga", 0.0, 0.5, 0.2207], ["Ga", 0.1667, 0.8333, 0.2207], ["Ga", 0.0, 0.0, 0.2207], ["Ga", 0.1667, 0.3333, 0.2207], ["Ga", 0.3333, 0.6667, 0.2207], ["Ga", 0.3333, 0.1667, 0.2207], ["Ga", 0.5, 0.5, 0.2207], ["Ga", 0.6667, 0.8333, 0.2207], ["Ga", 0.5, 0.0, 0.2207], ["Ga", 0.6667, 0.3333, 0.2207], ["Ga", 0.8333, 0.6667, 0.2207], ["Ga", 0.8333, 0.1667, 0.2207], ["N", 0.1667, 0.6667, 0.2343], ["N", 0.3333, 1.0, 0.2343], ["N", 0.1667, 0.1667, 0.2343], ["N", 0.3333, 0.5, 0.2343], ["N", 0.5, 0.8333, 0.2343], ["N", 0.5, 0.3333, 0.2343], ["N", 0.6667, 0.6667, 0.2343], ["N", 0.8333, 1.0, 0.2343], ["N", 0.6667, 0.1667, 0.2343], ["N", 0.8333, 0.5, 0.2343], ["N", 0.0, 0.8333, 0.2343], ["N", 1.0, 0.3333, 0.2343], ["H", 0.3333, 1.0, 0.256], ["H", 0.1667, 0.1667, 0.256], ["H", 0.3333, 0.5, 0.256], ["H", 0.5, 0.8333, 0.256], ["H", 0.6667, 0.6667, 0.256], ["H", 0.6667, 0.1667, 0.256], ["H", 0.8333, 0.5, 0.256], ["H", 0.0, 0.8333, 0.256], ["H", 1.0, 0.3333, 0.256], ["O", 0.484, 0.3126, 0.8599], ["O", 0.1627, 0.1626, 0.6805], ["O", 0.3365, 0.5073, 0.6821], ["Sc", 0.6664, 0.004, 0.8265], ["O", 0.0308, 0.1646, 0.804], ["Sc", 0.6973, 0.8238, 0.8746], ["O", 0.6745, 0.3338, 0.9615], ["O", 0.6723, 0.3381, 0.6354], ["O", 0.6705, 0.8297, 0.9609], ["O", 0.1838, 0.9944, 0.8106], ["Sc", 0.1662, 0.0091, 0.6567], ["O", 0.6752, 0.4935, 0.9171], ["O", 0.1697, 0.8375, 0.9599], ["O", 0.0043, 0.1666, 0.916], ["O", 0.8612, 0.9984, 0.6878], ["Sc", 0.008, 0.9731, 0.7178], ["O", 0.033, 0.3499, 0.8587], ["O", 0.4968, 0.5032, 0.6357], ["O", 0.6253, 0.6376, 0.7514], ["O", 0.5073, 0.6722, 0.9147], ["O", 0.497, 0.3333, 0.6789], ["O", 0.7182, 0.0913, 0.7428], ["O", 0.8356, 0.6735, 0.6359], ["Sc", 0.5086, 0.005, 0.8816], ["O", 0.3361, 0.6637, 0.9606], ["O", 0.0103, 0.6728, 0.9143], ["O", 0.848, 0.1914, 0.6372], ["Sc", 0.3359, 0.4957, 0.934], ["Sc", 0.3289, 0.3361, 0.6614], ["Sc", 0.3053, 0.1624, 0.877], ["Sc", 0.683, 0.173, 0.9382], ["Sc", 0.8319, 0.3344, 0.664], ["O", 0.9936, 0.0046, 0.6355], ["Sc", 0.8584, 0.1177, 0.7759], ["O", 0.6394, 0.4787, 0.8102], ["Ca", 0.5719, 0.2354, 0.8201], ["O", 0.4846, 0.0053, 0.6335], ["O", 0.8175, 0.1461, 0.9624], ["Sc", 0.2564, 0.8911, 0.7153], ["Sc", 0.0044, 0.8433, 0.9322], ["O", 0.0019, 0.3437, 0.682], ["Sc", 0.0111, 0.3357, 0.8974], ["O", 0.0003, 0.9974, 0.9602], ["O", 0.8337, 0.3396, 0.9139], ["Sc", 0.5506, 0.4279, 0.7701], ["Sc", 0.1731, 0.667, 0.9368], ["Sc", 0.3369, 0.0013, 0.9376], ["Sc", 0.801, 0.6491, 0.8307], ["Sc", 0.7968, 0.8212, 0.7678], ["O", 0.8807, 0.8026, 0.8024], ["Sc", 0.5066, 0.8325, 0.9381], ["O", 0.0116, 0.8505, 0.6806], ["O", 0.8283, 0.5196, 0.6822], ["O", 0.6477, 0.1437, 0.8572], ["Ca", 0.6971, 0.3571, 0.8778], ["O", 0.3424, 0.1677, 0.9614], ["O", 0.727, 0.1688, 0.799], ["Ca", 0.4194, 0.5497, 0.7275], ["O", 0.3364, 0.321, 0.9148], ["O", 0.663, 0.658, 0.6836], ["O", 0.1777, 0.6984, 0.6839], ["Ca", 0.4578, 0.2236, 0.7232], ["O", 0.5223, 0.8424, 0.8635], ["O", 0.842, 0.6752, 0.9597], ["Sc", 0.6637, 0.5011, 0.6576], ["O", 0.1951, 0.3439, 0.9611], ["O", 0.1519, 0.154, 0.856], ["O", 0.0042, 0.5118, 0.6379], ["Sc", 0.2794, 0.9054, 0.8274], ["Sc", 0.5057, 0.3333, 0.9363], ["Sc", 0.4801, 0.4656, 0.8376], ["O", 0.7186, 0.9306, 0.79], ["O", 0.1956, 0.5299, 0.9095], ["Sc", 0.5053, 0.1696, 0.6569], ["O", 0.8251, 0.8353, 0.9137], ["Sc", 0.6269, 0.0141, 0.7066], ["O", 0.4937, 0.8284, 0.6838], ["O", 0.6641, 0.4231, 0.7381], ["O", 0.446, 0.9724, 0.7316], ["Sc", 0.0024, 0.6765, 0.6616], ["O", 0.8105, 0.9663, 0.8483], ["O", 0.4928, 0.2053, 0.774], ["O", 0.3498, 0.8417, 0.9155], ["O", 0.4636, 0.9663, 0.8084], ["O", 0.9845, 0.8148, 0.8546], ["O", 0.3329, 0.174, 0.6346], ["Sc", 0.9904, 0.1706, 0.6629], ["Sc", 0.8401, 0.0107, 0.9358], ["Sc", 0.347, 0.8413, 0.6573], ["O", 0.0122, 0.5248, 0.9615], ["Sc", 0.5575, 0.0659, 0.7701], ["O", 0.5031, 0.0011, 0.9616], ["Sc", 0.1654, 0.5064, 0.6634], ["O", 0.3391, 0.3548, 0.8082], ["O", 0.2111, 0.7189, 0.8517], ["Sc", 0.8461, 0.5026, 0.938], ["Sc", 0.6708, 0.6632, 0.9352], ["O", 0.5091, 0.1624, 0.9146], ["O", 0.9445, 0.0253, 0.7521], ["O", 0.1676, 0.3431, 0.6372], ["O", 0.6629, 0.9999, 0.9152], ["Ca", 0.2257, 0.1634, 0.7767], ["Sc", 0.0069, 0.9806, 0.829], ["O", 0.1809, 0.0141, 0.9157], ["Sc", 0.7509, 0.6012, 0.7195], ["O", 0.2031, 0.0164, 0.7318], ["Sc", 0.8289, 0.8432, 0.6605], ["O", 0.3348, 0.0044, 0.6798], ["O", 0.6524, 0.6514, 0.8547], ["Sc", 0.5058, 0.6793, 0.6605], ["O", 0.505, 0.4999, 0.9599], ["O", 0.3344, 0.6695, 0.6362], ["O", 0.8612, 0.5316, 0.8534], ["O", 0.3309, 0.5039, 0.8536], ["O", 0.6536, 0.1797, 0.6845], ["O", 0.6677, 0.8182, 0.6356], ["Sc", 0.0296, 0.6809, 0.8696], ["O", 0.348, 0.0151, 0.8634], ["Sc", 0.1657, 0.174, 0.9377], ["Sc", 0.3321, 0.6576, 0.8716], ["Sc", 0.1575, 0.3103, 0.8334], ["O", 0.1667, 0.837, 0.635], ["O", 0.3757, 0.3539, 0.7455], ["O", 0.9001, 0.7783, 0.7347]]}, "structure_after_r2scan": {"lattice_angstrom": [[9.567, 5.524, 0.0], [-9.567, 5.524, 0.0], [0.0, 0.0, 47.062]], "sites_fractional": [["Ga", 0.9996, 0.501, 0.5977], ["Ga", 0.1656, 0.8342, 0.5955], ["Ga", 0.9968, 0.0013, 0.5958], ["Ga", 0.1644, 0.3348, 0.5973], ["Ga", 0.3323, 0.6663, 0.596], ["Ga", 0.3319, 0.1674, 0.5949], ["Ga", 0.4986, 0.501, 0.5958], ["Ga", 0.6656, 0.8329, 0.5966], ["Ga", 0.4986, 0.0006, 0.5947], ["Ga", 0.6676, 0.3337, 0.5953], ["Ga", 0.8329, 0.6686, 0.596], ["Ga", 0.8325, 0.1686, 0.5982], ["N", 0.1656, 0.6666, 0.5829], ["N", 0.3309, 0.0006, 0.5816], ["N", 0.1645, 0.1686, 0.5828], ["N", 0.3315, 0.4998, 0.5827], ["N", 0.4991, 0.8327, 0.5827], ["N", 0.5003, 0.3345, 0.5825], ["N", 0.6659, 0.6664, 0.5823], ["N", 0.8305, 0.0016, 0.5831], ["N", 0.6673, 0.1673, 0.5825], ["N", 0.8346, 0.5017, 0.583], ["N", 0.9989, 0.8352, 0.5825], ["N", 0.9992, 0.3353, 0.5832], ["Ga", 0.1663, 0.6662, 0.5413], ["Ga", 0.3328, 1.0, 0.5407], ["Ga", 0.1662, 0.1672, 0.5412], ["Ga", 0.3328, 0.4997, 0.5413], ["Ga", 0.5001, 0.833, 0.5412], ["Ga", 0.5003, 0.3337, 0.541], ["Ga", 0.6667, 0.6667, 0.5411], ["Ga", 0.8327, 0.0006, 0.5415], ["Ga", 0.6675, 0.1668, 0.5412], ["Ga", 0.8341, 0.5005, 0.5413], ["Ga", 0.9998, 0.8337, 0.5411], ["Ga", 0.9999, 0.3337, 0.5418], ["N", 0.0, 0.5, 0.5274], ["N", 0.1667, 0.8333, 0.5274], ["N", 0.0, 0.0, 0.5274], ["N", 0.1667, 0.3333, 0.5274], ["N", 0.3333, 0.6667, 0.5274], ["N", 0.3333, 0.1667, 0.5274], ["N", 0.5, 0.5, 0.5274], ["N", 0.6667, 0.8333, 0.5274], ["N", 0.5, 0.0, 0.5274], ["N", 0.6667, 0.3333, 0.5274], ["N", 0.8333, 0.6667, 0.5274], ["N", 0.8333, 0.1667, 0.5274], ["Ga", 0.0, 0.5, 0.4858], ["Ga", 0.1667, 0.8333, 0.4858], ["Ga", 0.0, 0.0, 0.4858], ["Ga", 0.1667, 0.3333, 0.4858], ["Ga", 0.3333, 0.6667, 0.4858], ["Ga", 0.3333, 0.1667, 0.4858], ["Ga", 0.5, 0.5, 0.4858], ["Ga", 0.6667, 0.8333, 0.4858], ["Ga", 0.5, 0.0, 0.4858], ["Ga", 0.6667, 0.3333, 0.4858], ["Ga", 0.8333, 0.6667, 0.4858], ["Ga", 0.8333, 0.1667, 0.4858], ["N", 0.1667, 0.6667, 0.4722], ["N", 0.3333, 1.0, 0.4722], ["N", 0.1667, 0.1667, 0.4722], ["N", 0.3333, 0.5, 0.4722], ["N", 0.5, 0.8333, 0.4722], ["N", 0.5, 0.3333, 0.4722], ["N", 0.6667, 0.6667, 0.4722], ["N", 0.8333, 1.0, 0.4722], ["N", 0.6667, 0.1667, 0.4722], ["N", 0.8333, 0.5, 0.4722], ["N", 0.0, 0.8333, 0.4722], ["N", 1.0, 0.3333, 0.4722], ["Ga", 0.1667, 0.6667, 0.4306], ["Ga", 0.3333, 1.0, 0.4306], ["Ga", 0.1667, 0.1667, 0.4306], ["Ga", 0.3333, 0.5, 0.4306], ["Ga", 0.5, 0.8333, 0.4306], ["Ga", 0.5, 0.3333, 0.4306], ["Ga", 0.6667, 0.6667, 0.4306], ["Ga", 0.8333, 1.0, 0.4306], ["Ga", 0.6667, 0.1667, 0.4306], ["Ga", 0.8333, 0.5, 0.4306], ["Ga", 0.0, 0.8333, 0.4306], ["Ga", 1.0, 0.3333, 0.4306], ["N", 0.0, 0.5, 0.417], ["N", 0.1667, 0.8333, 0.417], ["N", 0.0, 0.0, 0.417], ["N", 0.1667, 0.3333, 0.417], ["N", 0.3333, 0.6667, 0.417], ["N", 0.3333, 0.1667, 0.417], ["N", 0.5, 0.5, 0.417], ["N", 0.6667, 0.8333, 0.417], ["N", 0.5, 0.0, 0.417], ["N", 0.6667, 0.3333, 0.417], ["N", 0.8333, 0.6667, 0.417], ["N", 0.8333, 0.1667, 0.417], ["Ga", 0.0, 0.5, 0.3754], ["Ga", 0.1667, 0.8333, 0.3754], ["Ga", 0.0, 0.0, 0.3754], ["Ga", 0.1667, 0.3333, 0.3754], ["Ga", 0.3333, 0.6667, 0.3754], ["Ga", 0.3333, 0.1667, 0.3754], ["Ga", 0.5, 0.5, 0.3754], ["Ga", 0.6667, 0.8333, 0.3754], ["Ga", 0.5, 0.0, 0.3754], ["Ga", 0.6667, 0.3333, 0.3754], ["Ga", 0.8333, 0.6667, 0.3754], ["Ga", 0.8333, 0.1667, 0.3754], ["N", 0.1667, 0.6667, 0.3618], ["N", 0.3333, 1.0, 0.3618], ["N", 0.1667, 0.1667, 0.3618], ["N", 0.3333, 0.5, 0.3618], ["N", 0.5, 0.8333, 0.3618], ["N", 0.5, 0.3333, 0.3618], ["N", 0.6667, 0.6667, 0.3618], ["N", 0.8333, 1.0, 0.3618], ["N", 0.6667, 0.1667, 0.3618], ["N", 0.8333, 0.5, 0.3618], ["N", 0.0, 0.8333, 0.3618], ["N", 1.0, 0.3333, 0.3618], ["H", 0.3333, 1.0, 0.3402], ["H", 0.1667, 0.1667, 0.3402], ["H", 0.3333, 0.5, 0.3402], ["H", 0.5, 0.8333, 0.3402], ["H", 0.6667, 0.6667, 0.3402], ["H", 0.6667, 0.1667, 0.3402], ["H", 0.8333, 0.5, 0.3402], ["H", 0.0, 0.8333, 0.3402], ["H", 1.0, 0.3333, 0.3402], ["Ga", 0.0018, 0.4996, 0.9999], ["Ga", 0.1661, 0.8313, 0.9997], ["Ga", 0.9992, 0.9972, 0.9999], ["Ga", 0.1684, 0.3337, 0.9995], ["Ga", 0.3334, 0.6639, 0.0003], ["Ga", 0.3336, 0.1651, 0.0007], ["Ga", 0.4995, 0.4982, 0.9998], ["Ga", 0.668, 0.8319, 0.0002], ["Ga", 0.5008, 0.999, 0.0009], ["Ga", 0.6674, 0.3315, 0.001], ["Ga", 0.8348, 0.6662, 0.9994], ["Ga", 0.8332, 0.1638, 0.0005], ["N", 0.1683, 0.6666, 0.0136], ["N", 0.3326, 0.9976, 0.0137], ["N", 0.1658, 0.1649, 0.0133], ["N", 0.3347, 0.4993, 0.0138], ["N", 0.5006, 0.8313, 0.0135], ["N", 0.5004, 0.3326, 0.0137], ["N", 0.6674, 0.6643, 0.0132], ["N", 0.8342, 0.9975, 0.0139], ["N", 0.667, 0.1654, 0.0143], ["N", 0.8344, 0.4999, 0.0134], ["N", 0.0005, 0.8318, 0.0133], ["N", 0.0009, 0.3323, 0.0131], ["Ga", 0.167, 0.6669, 0.055], ["Ga", 0.333, 0.9995, 0.0551], ["Ga", 0.1663, 0.1665, 0.0549], ["Ga", 0.3336, 0.4999, 0.0551], ["Ga", 0.5001, 0.833, 0.0551], ["Ga", 0.5001, 0.3335, 0.0552], ["Ga", 0.6669, 0.6663, 0.0549], ["Ga", 0.8336, 0.9996, 0.0552], ["Ga", 0.6668, 0.1665, 0.0554], ["Ga", 0.8337, 0.5004, 0.055], ["Ga", 0.0001, 0.8332, 0.0549], ["Ga", 0.0003, 0.3334, 0.0548], ["N", 0.0, 0.5, 0.0688], ["N", 0.1667, 0.8333, 0.0688], ["N", 0.0, 0.0, 0.0688], ["N", 0.1667, 0.3333, 0.0688], ["N", 0.3333, 0.6667, 0.0688], ["N", 0.3333, 0.1667, 0.0688], ["N", 0.5, 0.5, 0.0688], ["N", 0.6667, 0.8333, 0.0688], ["N", 0.5, 0.0, 0.0688], ["N", 0.6667, 0.3333, 0.0688], ["N", 0.8333, 0.6667, 0.0688], ["N", 0.8333, 0.1667, 0.0688], ["Ga", 0.0, 0.5, 0.1104], ["Ga", 0.1667, 0.8333, 0.1104], ["Ga", 0.0, 0.0, 0.1104], ["Ga", 0.1667, 0.3333, 0.1104], ["Ga", 0.3333, 0.6667, 0.1104], ["Ga", 0.3333, 0.1667, 0.1104], ["Ga", 0.5, 0.5, 0.1104], ["Ga", 0.6667, 0.8333, 0.1104], ["Ga", 0.5, 0.0, 0.1104], ["Ga", 0.6667, 0.3333, 0.1104], ["Ga", 0.8333, 0.6667, 0.1104], ["Ga", 0.8333, 0.1667, 0.1104], ["N", 0.1667, 0.6667, 0.124], ["N", 0.3333, 1.0, 0.124], ["N", 0.1667, 0.1667, 0.124], ["N", 0.3333, 0.5, 0.124], ["N", 0.5, 0.8333, 0.124], ["N", 0.5, 0.3333, 0.124], ["N", 0.6667, 0.6667, 0.124], ["N", 0.8333, 1.0, 0.124], ["N", 0.6667, 0.1667, 0.124], ["N", 0.8333, 0.5, 0.124], ["N", 0.0, 0.8333, 0.124], ["N", 1.0, 0.3333, 0.124], ["Ga", 0.1667, 0.6667, 0.1656], ["Ga", 0.3333, 1.0, 0.1656], ["Ga", 0.1667, 0.1667, 0.1656], ["Ga", 0.3333, 0.5, 0.1656], ["Ga", 0.5, 0.8333, 0.1656], ["Ga", 0.5, 0.3333, 0.1656], ["Ga", 0.6667, 0.6667, 0.1656], ["Ga", 0.8333, 1.0, 0.1656], ["Ga", 0.6667, 0.1667, 0.1656], ["Ga", 0.8333, 0.5, 0.1656], ["Ga", 0.0, 0.8333, 0.1656], ["Ga", 1.0, 0.3333, 0.1656], ["N", 0.0, 0.5, 0.1792], ["N", 0.1667, 0.8333, 0.1792], ["N", 0.0, 0.0, 0.1792], ["N", 0.1667, 0.3333, 0.1792], ["N", 0.3333, 0.6667, 0.1792], ["N", 0.3333, 0.1667, 0.1792], ["N", 0.5, 0.5, 0.1792], ["N", 0.6667, 0.8333, 0.1792], ["N", 0.5, 0.0, 0.1792], ["N", 0.6667, 0.3333, 0.1792], ["N", 0.8333, 0.6667, 0.1792], ["N", 0.8333, 0.1667, 0.1792], ["Ga", 0.0, 0.5, 0.2207], ["Ga", 0.1667, 0.8333, 0.2207], ["Ga", 0.0, 0.0, 0.2207], ["Ga", 0.1667, 0.3333, 0.2207], ["Ga", 0.3333, 0.6667, 0.2207], ["Ga", 0.3333, 0.1667, 0.2207], ["Ga", 0.5, 0.5, 0.2207], ["Ga", 0.6667, 0.8333, 0.2207], ["Ga", 0.5, 0.0, 0.2207], ["Ga", 0.6667, 0.3333, 0.2207], ["Ga", 0.8333, 0.6667, 0.2207], ["Ga", 0.8333, 0.1667, 0.2207], ["N", 0.1667, 0.6667, 0.2343], ["N", 0.3333, 1.0, 0.2343], ["N", 0.1667, 0.1667, 0.2343], ["N", 0.3333, 0.5, 0.2343], ["N", 0.5, 0.8333, 0.2343], ["N", 0.5, 0.3333, 0.2343], ["N", 0.6667, 0.6667, 0.2343], ["N", 0.8333, 1.0, 0.2343], ["N", 0.6667, 0.1667, 0.2343], ["N", 0.8333, 0.5, 0.2343], ["N", 0.0, 0.8333, 0.2343], ["N", 1.0, 0.3333, 0.2343], ["H", 0.3333, 1.0, 0.256], ["H", 0.1667, 0.1667, 0.256], ["H", 0.3333, 0.5, 0.256], ["H", 0.5, 0.8333, 0.256], ["H", 0.6667, 0.6667, 0.256], ["H", 0.6667, 0.1667, 0.256], ["H", 0.8333, 0.5, 0.256], ["H", 0.0, 0.8333, 0.256], ["H", 1.0, 0.3333, 0.256], ["O", 0.4718, 0.2971, 0.8593], ["O", 0.1613, 0.1607, 0.6799], ["O", 0.3332, 0.503, 0.6822], ["Sc", 0.6492, 0.9852, 0.8263], ["O", 0.0159, 0.1463, 0.8044], ["Sc", 0.6808, 0.8062, 0.8749], ["O", 0.6699, 0.3281, 0.9615], ["O", 0.6689, 0.3332, 0.6351], ["O", 0.6659, 0.8242, 0.9608], ["O", 0.1666, 0.9729, 0.8103], ["Sc", 0.1631, 0.0052, 0.6573], ["O", 0.6691, 0.4865, 0.9172], ["O", 0.1647, 0.8319, 0.9598], ["O", 0.999, 0.1601, 0.9159], ["O", 0.8576, 0.9922, 0.6877], ["Sc", 0.9936, 0.955, 0.7188], ["O", 0.026, 0.3419, 0.859], ["O", 0.4937, 0.499, 0.6354], ["O", 0.6046, 0.6175, 0.7506], ["O", 0.5043, 0.6668, 0.9148], ["O", 0.4944, 0.3291, 0.6787], ["O", 0.7114, 0.0839, 0.7428], ["O", 0.833, 0.6684, 0.6356], ["Sc", 0.4976, 0.9917, 0.8817], ["O", 0.3315, 0.6582, 0.9604], ["O", 0.0043, 0.665, 0.9139], ["O", 0.8471, 0.1881, 0.6369], ["Sc", 0.3315, 0.4896, 0.9335], ["Sc", 0.3258, 0.332, 0.6612], ["Sc", 0.2938, 0.1477, 0.8769], ["Sc", 0.6769, 0.1657, 0.938], ["Sc", 0.8281, 0.3294, 0.6642], ["O", 0.9909, 0.0005, 0.6354], ["Sc", 0.8452, 0.1016, 0.7763], ["O", 0.6252, 0.465, 0.8097], ["Ca", 0.5707, 0.2284, 0.8197], ["O", 0.48, 0.0015, 0.6331], ["O", 0.8117, 0.1392, 0.9622], ["Sc", 0.2496, 0.8798, 0.7148], ["Sc", 0.9987, 0.8366, 0.9316], ["O", 0.999, 0.3397, 0.682], ["Sc", 0.0041, 0.3291, 0.8975], ["O", 0.9956, 0.992, 0.9599], ["O", 0.826, 0.3317, 0.9138], ["Sc", 0.5339, 0.4089, 0.77], ["Sc", 0.1685, 0.6614, 0.9363], ["Sc", 0.3315, 0.9952, 0.9376], ["Sc", 0.785, 0.6335, 0.8308], ["Sc", 0.7771, 0.8027, 0.7679], ["O", 0.8626, 0.7873, 0.8025], ["Sc", 0.5015, 0.8258, 0.9382], ["O", 0.0065, 0.8443, 0.6804], ["O", 0.8228, 0.5126, 0.6819], ["O", 0.6343, 0.1295, 0.8569], ["Ca", 0.6819, 0.3421, 0.8784], ["O", 0.3375, 0.1622, 0.9614], ["O", 0.7154, 0.1535, 0.7991], ["Ca", 0.3958, 0.5274, 0.7288], ["O", 0.331, 0.3156, 0.9149], ["O", 0.6607, 0.6536, 0.6826], ["O", 0.1748, 0.6944, 0.684], ["Ca", 0.4452, 0.2081, 0.7229], ["O", 0.5072, 0.8276, 0.8633], ["O", 0.8382, 0.6697, 0.9595], ["Sc", 0.6598, 0.4958, 0.6573], ["O", 0.1912, 0.3395, 0.9609], ["O", 0.1398, 0.1381, 0.8558], ["O", 0.0021, 0.5085, 0.6378], ["Sc", 0.268, 0.8918, 0.8276], ["Sc", 0.4996, 0.3266, 0.9363], ["Sc", 0.4658, 0.4494, 0.8372], ["O", 0.6974, 0.9126, 0.789], ["O", 0.191, 0.524, 0.909], ["Sc", 0.5019, 0.165, 0.657], ["O", 0.8188, 0.8274, 0.9136], ["Sc", 0.6224, 0.0086, 0.7066], ["O", 0.4901, 0.8265, 0.6831], ["O", 0.6492, 0.4061, 0.7379], ["O", 0.44, 0.9664, 0.7309], ["Sc", 0.9975, 0.6711, 0.6618], ["O", 0.7924, 0.9456, 0.8477], ["O", 0.4811, 0.1916, 0.7742], ["O", 0.344, 0.8355, 0.9159], ["O", 0.4501, 0.9492, 0.8079], ["O", 0.9668, 0.7971, 0.8548], ["O", 0.329, 0.1693, 0.6344], ["Sc", 0.9869, 0.1652, 0.6633], ["Sc", 0.8343, 0.0038, 0.9353], ["Sc", 0.3444, 0.8379, 0.6571], ["O", 0.0078, 0.5192, 0.9612], ["Sc", 0.5467, 0.0519, 0.7701], ["O", 0.4981, 0.9954, 0.9616], ["Sc", 0.1625, 0.5024, 0.6635], ["O", 0.3242, 0.3392, 0.8075], ["O", 0.1949, 0.7033, 0.8508], ["Sc", 0.8408, 0.4955, 0.9376], ["Sc", 0.6663, 0.6565, 0.9354], ["O", 0.5027, 0.156, 0.9147], ["O", 0.9275, 0.0058, 0.7528], ["O", 0.1655, 0.3408, 0.637], ["O", 0.6558, 0.9922, 0.9151], ["Ca", 0.2117, 0.144, 0.7771], ["Sc", 0.9912, 0.9635, 0.8292], ["O", 0.1757, 0.0083, 0.9157], ["Sc", 0.7327, 0.5848, 0.7194], ["O", 0.1888, 0.9981, 0.7316], ["Sc", 0.825, 0.8374, 0.6605], ["O", 0.3308, 0.0004, 0.6797], ["O", 0.6354, 0.6349, 0.8545], ["Sc", 0.5032, 0.6754, 0.6611], ["O", 0.5005, 0.4944, 0.9599], ["O", 0.3318, 0.6661, 0.636], ["O", 0.8444, 0.5133, 0.8532], ["O", 0.3171, 0.4891, 0.8526], ["O", 0.6503, 0.1732, 0.6839], ["O", 0.6642, 0.8129, 0.6353], ["Sc", 0.0135, 0.6635, 0.869], ["O", 0.3352, 0.9993, 0.8639], ["Sc", 0.1599, 0.1684, 0.9375], ["Sc", 0.3157, 0.6415, 0.8705], ["Sc", 0.1444, 0.2942, 0.8332], ["O", 0.1628, 0.8328, 0.635], ["O", 0.3584, 0.3329, 0.7452], ["O", 0.8818, 0.761, 0.7345]]}, "definitions": "The barrier for holes is the channel's valence edge less the insulator's, and that for electrons is the insulator's conduction edge less the channel's. By our own rule, the glass's valence edge passes over one filled level for every 20 anions, which in oxides usually puts it 0.2 to 0.7 eV under the highest, and with nitrogen can put it further. Its conduction edge passes over up to as many empty levels that are spread over fewer than ten atoms.", "run_times": ["r²SCAN and HSE06 on the channel's crystal (4 atoms): 11 s on 16 vCPUs (Intel Xeon).", "melt, quench and vibrations of the glass with PET-MAD, 6 runs (108 atoms): 1,963 to 2,852 s each on 4 vCPUs (AMD EPYC).", "r²SCAN relaxation of the glass in the DFT code, 6 runs (108 atoms): 158 to 622 s each on 16 vCPUs (AMD EPYC, Intel Xeon).", "levels of the glass in the DFT code, once with HSE06 and twice with dielectric-dependent PBE0, 6 runs (108 atoms): 505 to 975 s each on 16 vCPUs (AMD EPYC, Intel Xeon).", "melt and quench of the insulator on the channel with PET-MAD, 10 runs (292 atoms): 872 to 2,027 s each on 16 vCPUs (AMD EPYC, Intel Xeon).", "r²SCAN relaxation of the stack in the DFT code, 10 runs (382 atoms): 420 to 1,007 s each on 16 vCPUs (Intel Xeon)."]}